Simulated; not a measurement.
{"formula": "Cu2InBSe4", "space_group": "I-4", "property": "surface energy and band edges", "of": {"face": "(1 1 2)", "terminations": ["half a plane of Se, with Cu2InB at 2.09 Å beneath it as cut", "half a plane of Se, with 2 Se at 0.32 Å beneath it as cut"]}, "method": {"name": "r²SCAN on a slab", "program": "dft"}, "notes": ["The cut leaves half of one plane on each side, and a face that ends in a whole plane can have very different values.", "The cut breaks 5.8 Cu–Se (2.40 to 2.46 Å), 2.9 In–Se (2.59 Å) and 1.0 B–Se (2.09 Å) bonds per nm², for the two new faces together.", "The slab's two sides differ, so its energy and stress are their means, and any pair of numbers is in the order of the terminations.", "The slab is bare and stoichiometric. A learned potential (PET-OMat) chose its cut.", "The remaining notes are on the crystal's structure and ground state.", "r²SCAN puts Cu's and Ag's filled d levels too high, so such a compound's gap is typically 0.6 to 1.1 eV too narrow, and can close."], "caution": "Some of these results are doubtful; see the notes after them.", "structure": {"cell": {"a": 5.515, "c": 10.827}, "sites": [["Cu", "2a", 0, 0, 0], ["Cu", "2c", 0, 0.5, 0.25], ["In", "2b", 0, 0, 0.5], ["B", "2d", 0, 0.5, 0.75], ["Se", "8g", 0.2059, 0.2615, 0.8579]], "relaxed_in": "r²SCAN", "starting_structure": "a calculated one from the Open Quantum Materials Database", "slab": {"atoms": 96, "thickness_A": 19.0, "surface_cell": {"a": 7.8, "b": 13.34, "gamma": 90.0}}}, "values": {"mean_surface_energy_J_per_m2": null, "ionisation_energy_eV": null, "electron_affinity_eV": null}, "ground_state": {"method": "r²SCAN", "program": "dft", "energy_above_hull_meV_per_atom": 51, "magnetic_order": "none"}, "notes_on_the_results": {"notes": ["As cut, the slab has an electric field inside, from a polar cut or from charge that passes between its sides, and it wasn't relaxed. Another termination of this face needn't have one. Such a field tilts a slab's levels, and makes its energy depend on its thickness. So its figures are unreliable, and none is given as a value."], "on_the_method": {"known_error": "None applies, since it gives no value."}}, "run_times": {"this_property": ["The learned potential PET-OMat, first guess at the structure, which DFT may not use (8 atoms): 13 s on 4 vCPUs (Intel Xeon).", "The learned potential PET-OMat, screening and relaxations of candidate slabs, 4 runs (at most 128 atoms): from 65 s (1 face) to 4.3 min (13 faces) on 16 vCPUs, summing to 8.2 min.", "r²SCAN single point, 22 runs: from 23 s (16 atoms, 108 k-points) to 20 min (144 atoms, 20 k-points, cell with vacuum) on 16 vCPUs, summing to 75 min.", "r²SCAN single point, 5 runs: from 35 s (8 atoms, 220 k-points) to 73 s (16 atoms, 132 k-points) on 4 vCPUs, summing to 4.5 min.", "r²SCAN single point, 4 runs: from 18 s (8 atoms, 216 k-points) to 2.4 min (24 atoms, 30 k-points, cell with vacuum) on 4 vCPUs, summing to 3.8 min.", "r²SCAN relaxation in a fixed cell (24 atoms, 16 k-points, cell with vacuum, 5 steps): 3.8 min on 4 vCPUs (Intel Xeon Platinum 8488C).", "r²SCAN relaxation in a fixed cell, 6 runs (cell with vacuum): from 71 s (72 atoms, 8 k-points, 6 steps) to 9.6 min (144 atoms, 4 k-points, 7 steps) on 16 vCPUs, summing to 18 min.", "r²SCAN relaxation in a fixed cell (24 atoms, 16 k-points, cell with vacuum, 6 steps): 5 s on one H100 GPU.", "r²SCAN single point with band energies, 4 runs (cell with vacuum): from 92 s (40 atoms, 30 k-points, bands at 29 k-points) to 6.4 min (144 atoms, 6 k-points, bands at 14 k-points) on 16 vCPUs, summing to 16 min.", "r²SCAN single point with band energies, 2 runs (8 atoms, bands at 1 k-point): 10 s (5×5×5 k-mesh) and 11 s (128 k-points) on 4 vCPUs (Intel Xeon).", "HSE06 single point with band energies (8 atoms, 5×5×5 k-mesh, bands at 2 k-points): 38 s on 16 vCPUs (AMD EPYC).", "HSE06 single point, 3 runs (cell with vacuum): from 64 s (24 atoms, 9 k-points) to 2.3 min (48 atoms, 6 k-points) on 16 vCPUs, summing to 5.5 min.", "Together these used 34 vCPU-hours and 5 s of an H100.", "These runs were for 6 cuts of its faces together."]}}